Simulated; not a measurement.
{"series": "The ions of RuX, in the gas", "what_changes": "the ligand X", "about": "These values are gathered from the members' own records, and the series may have further members that aren't given here. A pair of members is compared in the methods that have both. The methods disagree on it if two put it in opposite orders, each by more than any stated margin, and it's otherwise too close to tell if one is within that margin. Signs are counted likewise. A percentage is null where the mean size is within the margin. Agreement between methods doesn't show that they're right.", "quantities": [{"quantity": "the vertical ionisation energy, in eV", "methods_and_checks": ["Single points in PySCF, in a triple-zeta basis with diffuse functions (quadruple zeta for CCSD(T)), on ωB97X-D3(BJ) structures, with a shared spin–orbit shift and, unless the value is vertical, zero-point energy. A member may never have been made. The check that follows covers only the members that are marked as within it. On 24 measured vertical ionisation energies of transition metals' compounds (d⁰ and d¹⁰ halides and oxides, metallocenes and two carbonyls), ωB97M-V is off by a mean of 0.22 eV (2.3%), which passes the limit of 5% that was set beforehand, as do its trends."], "members": [{"member": "RuCp (X = Cp)", "note": "It's within the check.", "ωB97M-V": 5.72, "PBE0-D3(BJ)": 5.76, "r²SCAN-D4": 5.75, "B2GP-PLYP-D3(BJ)": 5.61, "CCSD(T)": 5.64}, {"member": "Ru(MeCp) (X = MeCp, methylcyclopentadienyl)", "note": "It's within the check.", "ωB97M-V": 5.58, "PBE0-D3(BJ)": 5.6, "r²SCAN-D4": 5.6, "B2GP-PLYP-D3(BJ)": 5.47, "CCSD(T)": 5.51}, {"member": "Ru(EtCp) (X = EtCp, ethylcyclopentadienyl)", "note": "It's within the check.", "ωB97M-V": 5.55, "PBE0-D3(BJ)": 5.57, "r²SCAN-D4": 5.56, "B2GP-PLYP-D3(BJ)": 5.43, "CCSD(T)": 5.48}, {"member": "Ru(iPrCp) (X = iPrCp, isopropylcyclopentadienyl)", "note": "It's within the check.", "ωB97M-V": 5.52, "PBE0-D3(BJ)": 5.54, "r²SCAN-D4": 5.54, "B2GP-PLYP-D3(BJ)": 5.4}, {"member": "Ru(dmpd) (X = dmpd, 2,4-dimethylpentadienyl)", "ωB97M-V": 5.71, "PBE0-D3(BJ)": 5.71, "r²SCAN-D4": 5.7, "B2GP-PLYP-D3(BJ)": 5.64, "CCSD(T)": 5.68}, {"member": "Ru(allyl) (X = allyl, allyl)", "ωB97M-V": 6.62, "PBE0-D3(BJ)": 6.57, "r²SCAN-D4": 6.58, "B2GP-PLYP-D3(BJ)": 6.71, "CCSD(T)": 6.68}, {"member": "RuH (X = H)", "note": "The lowest state of RuH⁺ at the neutral's structure differs from the neutral's by more than one electron's orbital, so a spectrum's first strong band may be another's.", "ωB97M-V": 8.24, "PBE0-D3(BJ)": 8.27, "r²SCAN-D4": 8.33, "B2GP-PLYP-D3(BJ)": 8.2, "CCSD(T)": 8.16}, {"member": "RuMe (X = Me)", "ωB97M-V": 7.53, "PBE0-D3(BJ)": 7.5, "r²SCAN-D4": 7.51, "B2GP-PLYP-D3(BJ)": 7.48, "CCSD(T)": 7.46}, {"member": "RuEt (X = Et)", "note": "One start of RuEt rearranged or fell apart, and ended 0.5 eV lower in the search's def2-SVP. The values are for the intact form.", "ωB97M-V": 7.31, "PBE0-D3(BJ)": 7.26, "r²SCAN-D4": 7.26, "B2GP-PLYP-D3(BJ)": 7.26, "CCSD(T)": 7.27}, {"member": "RuF (X = F)", "note": "The spin–orbit shift, which is only rough for a transition metal's ions, is 0.16 eV for this value.", "ωB97M-V": 8.41, "PBE0-D3(BJ)": 8.33, "r²SCAN-D4": 8.27, "B2GP-PLYP-D3(BJ)": 8.31, "CCSD(T)": 8.23}, {"member": "RuCl (X = Cl)", "note": "The spin–orbit shift, which is only rough for a transition metal's ions, is 0.16 eV for this value.", "ωB97M-V": 8.41, "PBE0-D3(BJ)": 8.27, "r²SCAN-D4": 8.16, "B2GP-PLYP-D3(BJ)": 8.29, "CCSD(T)": 8.22}, {"member": "RuBr (X = Br)", "note": "The spin–orbit shift, which is only rough for a transition metal's ions, is 0.17 eV for this value.", "ωB97M-V": 8.34, "PBE0-D3(BJ)": 8.16, "r²SCAN-D4": 8.04, "B2GP-PLYP-D3(BJ)": 8.2, "CCSD(T)": 8.13}, {"member": "RuI (X = I)", "ωB97M-V": 8.0, "PBE0-D3(BJ)": 7.74, "r²SCAN-D4": 7.66, "B2GP-PLYP-D3(BJ)": 7.8, "CCSD(T)": 7.76}, {"member": "Ru(NH2) (X = NH2, amido)", "ωB97M-V": 7.29, "PBE0-D3(BJ)": 7.24, "r²SCAN-D4": 7.24, "B2GP-PLYP-D3(BJ)": 7.24, "CCSD(T)": 7.26}, {"member": "Ru(NMe2) (X = NMe2, dimethylamido)", "note": "The lowest state of Ru(NMe2)⁺ at the neutral's structure differs from the neutral's by more than one electron's orbital, so a spectrum's first strong band may be another's.", "ωB97M-V": 6.8, "PBE0-D3(BJ)": 6.7, "r²SCAN-D4": 6.72, "B2GP-PLYP-D3(BJ)": 6.8, "CCSD(T)": 6.81}, {"member": "Ru(OH) (X = OH, hydroxo)", "ωB97M-V": 7.8, "PBE0-D3(BJ)": 7.73, "r²SCAN-D4": 7.71, "B2GP-PLYP-D3(BJ)": 7.72, "CCSD(T)": 7.67}, {"member": "Ru(OMe) (X = OMe, methoxo)", "ωB97M-V": 7.49, "PBE0-D3(BJ)": 7.38, "r²SCAN-D4": 7.34, "B2GP-PLYP-D3(BJ)": 7.38, "CCSD(T)": 7.39}, {"member": "Ru(O2CH) (X = O2CH, formato)", "ωB97M-V": 8.3, "PBE0-D3(BJ)": 8.16, "r²SCAN-D4": 8.08, "B2GP-PLYP-D3(BJ)": 8.22, "CCSD(T)": 8.13}, {"member": "Ru(OAc) (X = OAc, acetato)", "ωB97M-V": 7.97, "PBE0-D3(BJ)": 7.81, "r²SCAN-D4": 7.71, "B2GP-PLYP-D3(BJ)": 7.89, "CCSD(T)": 7.83}, {"member": "Ru(acac) (X = acac, acetylacetonato)", "note": "The quartet of Ru(acac) lies too close to its doublet to be sure of its spin.", "ωB97M-V": 6.6, "PBE0-D3(BJ)": 6.47, "r²SCAN-D4": 6.45, "B2GP-PLYP-D3(BJ)": 6.57, "CCSD(T)": 6.59}, {"member": "Ru(Me-amd) (X = Me-amd, N,N'-dimethylacetamidinato)", "note": "The lowest state of Ru(Me-amd)⁺ at the neutral's structure differs from the neutral's by more than one electron's orbital, so a spectrum's first strong band may be another's. The doublet of Ru(Me-amd) lies too close to its quartet to be sure of its spin.", "ωB97M-V": 6.29, "PBE0-D3(BJ)": 6.23, "r²SCAN-D4": 6.17, "B2GP-PLYP-D3(BJ)": 6.34, "CCSD(T)": 6.3}, {"member": "Ru(dmae) (X = dmae, 2-dimethylaminoethoxo)", "note": "The quartet of Ru(dmae) lies too close to its doublet to be sure of its spin. In the reference determinant of CCSD(T), Ru(dmae) is a mixture of spins (⟨S²⟩ is 0.94, against 0.75 for a pure doublet), which makes CCSD(T) and B2GP-PLYP-D3(BJ) less sure.", "ωB97M-V": 5.75, "PBE0-D3(BJ)": 5.62, "r²SCAN-D4": 5.67, "B2GP-PLYP-D3(BJ)": 5.68, "CCSD(T)": 5.76}], "agreement": {"margin": 0.05, "all methods": {"on_each_member's_sign": {"agree": 22, "disagree": 0}, "on_each_pair's_order": {"agree": 212, "disagree": 6, "too_close_to_tell": 13}}, "PBE0-D3(BJ) against ωB97M-V": {"on_each_member's_sign": {"agree": 22, "disagree": 0}, "on_each_pair's_order": {"agree": 214, "disagree": 2, "too_close_to_tell": 15}, "mean_difference": -0.0732, "mean_absolute_difference_as_percent_of_the_mean_size": 1.2, "mean_absolute_difference_in_changes_between_members_as_percent_of_their_mean_size": 7.3}, "r²SCAN-D4 against ωB97M-V": {"on_each_member's_sign": {"agree": 22, "disagree": 0}, "on_each_pair's_order": {"agree": 214, "disagree": 4, "too_close_to_tell": 13}, "mean_difference": -0.0991, "mean_absolute_difference_as_percent_of_the_mean_size": 1.6, "mean_absolute_difference_in_changes_between_members_as_percent_of_their_mean_size": 10.7}, "B2GP-PLYP-D3(BJ) against ωB97M-V": {"on_each_member's_sign": {"agree": 22, "disagree": 0}, "on_each_pair's_order": {"agree": 218, "disagree": 0, "too_close_to_tell": 13}, "mean_difference": -0.0723, "mean_absolute_difference_as_percent_of_the_mean_size": 1.2, "mean_absolute_difference_in_changes_between_members_as_percent_of_their_mean_size": 5.5}, "CCSD(T) against ωB97M-V": {"on_each_member's_sign": {"agree": 21, "disagree": 0}, "on_each_pair's_order": {"agree": 198, "disagree": 0, "too_close_to_tell": 12}, "mean_difference": -0.0833, "mean_absolute_difference_as_percent_of_the_mean_size": 1.3, "mean_absolute_difference_in_changes_between_members_as_percent_of_their_mean_size": 7.9}}}, {"quantity": "the adiabatic ionisation energy, in eV", "methods_and_checks": ["Single points in PySCF, in a triple-zeta basis with diffuse functions (quadruple zeta for CCSD(T)), on ωB97X-D3(BJ) structures, with a shared spin–orbit shift and, unless the value is vertical, zero-point energy. A member may never have been made. Each ion has the lowest form that any start reached. Other isomers weren't searched for, and may lie lower. The check that follows covers only the members that are marked as within it. On 23 measured adiabatic ionisation energies of transition metals' compounds (small oxides, carbonyls, Cp compounds and three monofluorides), ωB97M-V is off by a mean of 0.22 eV (2.9%), which passes the limit of 5% that was set beforehand, as do its trends."], "members": [{"member": "RuCp (X = Cp)", "ωB97M-V": 5.74, "PBE0-D3(BJ)": 5.73, "r²SCAN-D4": 5.74, "B2GP-PLYP-D3(BJ)": 5.6, "CCSD(T)": 5.65}, {"member": "Ru(MeCp) (X = MeCp, methylcyclopentadienyl)", "ωB97M-V": 5.55, "PBE0-D3(BJ)": 5.54, "r²SCAN-D4": 5.54, "B2GP-PLYP-D3(BJ)": 5.42, "CCSD(T)": 5.49}, {"member": "Ru(EtCp) (X = EtCp, ethylcyclopentadienyl)", "ωB97M-V": 5.52, "PBE0-D3(BJ)": 5.5, "r²SCAN-D4": 5.51, "B2GP-PLYP-D3(BJ)": 5.38, "CCSD(T)": 5.46}, {"member": "Ru(iPrCp) (X = iPrCp, isopropylcyclopentadienyl)", "ωB97M-V": 5.49, "PBE0-D3(BJ)": 5.47, "r²SCAN-D4": 5.47, "B2GP-PLYP-D3(BJ)": 5.35}, {"member": "Ru(dmpd) (X = dmpd, 2,4-dimethylpentadienyl)", "ωB97M-V": 5.59, "PBE0-D3(BJ)": 5.55, "r²SCAN-D4": 5.54, "B2GP-PLYP-D3(BJ)": 5.45, "CCSD(T)": 5.54}, {"member": "Ru(allyl) (X = allyl, allyl)", "ωB97M-V": 6.49, "PBE0-D3(BJ)": 6.49, "r²SCAN-D4": 6.52, "B2GP-PLYP-D3(BJ)": 6.63, "CCSD(T)": 6.6}, {"member": "RuH (X = H)", "note": "The methods disagree on the spin of RuH⁺: the triplet is lower in ωB97M-V, by up to 0.20 eV. The relaxed RuH⁺ is taken as the quintet in every method.", "ωB97M-V": 8.23, "PBE0-D3(BJ)": 8.27, "r²SCAN-D4": 8.33, "B2GP-PLYP-D3(BJ)": 8.19, "CCSD(T)": 8.15}, {"member": "RuMe (X = Me)", "note": "The triplet of RuMe⁺ lies too close to its quintet to be sure of its spin.", "ωB97M-V": 7.51, "PBE0-D3(BJ)": 7.46, "r²SCAN-D4": 7.46, "B2GP-PLYP-D3(BJ)": 7.44, "CCSD(T)": 7.42}, {"member": "RuEt (X = Et)", "note": "RuEt⁺ has 1 new Ru–C contact at a bonding distance (2.28 Å) and 1 new Ru–H contact at a bonding distance (1.75 Å). So this value isn't comparable with an intact ion's. One start of RuEt rearranged or fell apart, and ended 0.5 eV lower in the search's def2-SVP. The values are for the intact form.", "ωB97M-V": 6.53, "PBE0-D3(BJ)": 6.7, "r²SCAN-D4": 6.75, "B2GP-PLYP-D3(BJ)": 6.72, "CCSD(T)": 6.7}, {"member": "RuF (X = F)", "note": "The spin–orbit shift, which is only rough for a transition metal's ions, is 0.16 eV for this value.", "ωB97M-V": 8.32, "PBE0-D3(BJ)": 8.21, "r²SCAN-D4": 8.16, "B2GP-PLYP-D3(BJ)": 8.21, "CCSD(T)": 8.14}, {"member": "RuCl (X = Cl)", "note": "The spin–orbit shift, which is only rough for a transition metal's ions, is 0.16 eV for this value.", "ωB97M-V": 8.3, "PBE0-D3(BJ)": 8.15, "r²SCAN-D4": 8.05, "B2GP-PLYP-D3(BJ)": 8.18, "CCSD(T)": 8.12}, {"member": "RuBr (X = Br)", "note": "The spin–orbit shift, which is only rough for a transition metal's ions, is 0.17 eV for this value.", "ωB97M-V": 8.24, "PBE0-D3(BJ)": 8.06, "r²SCAN-D4": 7.95, "B2GP-PLYP-D3(BJ)": 8.09, "CCSD(T)": 8.05}, {"member": "RuI (X = I)", "ωB97M-V": 7.99, "PBE0-D3(BJ)": 7.74, "r²SCAN-D4": 7.66, "B2GP-PLYP-D3(BJ)": 7.79, "CCSD(T)": 7.77}, {"member": "Ru(NH2) (X = NH2, amido)", "ωB97M-V": 7.3, "PBE0-D3(BJ)": 7.25, "r²SCAN-D4": 7.26, "B2GP-PLYP-D3(BJ)": 7.25, "CCSD(T)": 7.27}, {"member": "Ru(NMe2) (X = NMe2, dimethylamido)", "note": "The methods disagree on the spin of Ru(NMe2)⁺: the triplet is lower in ωB97M-V, by up to 0.07 eV. The relaxed Ru(NMe2)⁺ is taken as the quintet in every method. The singlet of Ru(NMe2)⁺ lies too close to its quintet to be sure of its spin.", "ωB97M-V": 6.75, "PBE0-D3(BJ)": 6.66, "r²SCAN-D4": 6.67, "B2GP-PLYP-D3(BJ)": 6.78, "CCSD(T)": 6.76}, {"member": "Ru(OH) (X = OH, hydroxo)", "ωB97M-V": 7.68, "PBE0-D3(BJ)": 7.62, "r²SCAN-D4": 7.63, "B2GP-PLYP-D3(BJ)": 7.62, "CCSD(T)": 7.59}, {"member": "Ru(OMe) (X = OMe, methoxo)", "ωB97M-V": 7.31, "PBE0-D3(BJ)": 7.23, "r²SCAN-D4": 7.25, "B2GP-PLYP-D3(BJ)": 7.21, "CCSD(T)": 7.26}, {"member": "Ru(O2CH) (X = O2CH, formato)", "ωB97M-V": 7.81, "PBE0-D3(BJ)": 7.78, "r²SCAN-D4": 7.7, "B2GP-PLYP-D3(BJ)": 7.87, "CCSD(T)": 7.79}, {"member": "Ru(OAc) (X = OAc, acetato)", "ωB97M-V": 7.38, "PBE0-D3(BJ)": 7.33, "r²SCAN-D4": 7.23, "B2GP-PLYP-D3(BJ)": 7.42, "CCSD(T)": 7.38}, {"member": "Ru(acac) (X = acac, acetylacetonato)", "note": "The quartet of Ru(acac) lies too close to its doublet to be sure of its spin.", "ωB97M-V": 6.54, "PBE0-D3(BJ)": 6.4, "r²SCAN-D4": 6.38, "B2GP-PLYP-D3(BJ)": 6.49, "CCSD(T)": 6.52}, {"member": "Ru(Me-amd) (X = Me-amd, N,N'-dimethylacetamidinato)", "note": "The doublet of Ru(Me-amd) lies too close to its quartet to be sure of its spin.", "ωB97M-V": 5.75, "PBE0-D3(BJ)": 5.6, "r²SCAN-D4": 5.57, "B2GP-PLYP-D3(BJ)": 5.71, "CCSD(T)": 5.73}, {"member": "Ru(dmae) (X = dmae, 2-dimethylaminoethoxo)", "note": "The quartet of Ru(dmae) lies too close to its doublet to be sure of its spin. In the reference determinant of CCSD(T), Ru(dmae) is a mixture of spins (⟨S²⟩ is 0.94, against 0.75 for a pure doublet), which makes CCSD(T) and B2GP-PLYP-D3(BJ) less sure.", "ωB97M-V": 5.7, "PBE0-D3(BJ)": 5.57, "r²SCAN-D4": 5.61, "B2GP-PLYP-D3(BJ)": 5.61, "CCSD(T)": 5.71}], "agreement": {"margin": 0.05, "all methods": {"on_each_member's_sign": {"agree": 22, "disagree": 0}, "on_each_pair's_order": {"agree": 206, "disagree": 6, "too_close_to_tell": 19}}, "PBE0-D3(BJ) against ωB97M-V": {"on_each_member's_sign": {"agree": 22, "disagree": 0}, "on_each_pair's_order": {"agree": 211, "disagree": 2, "too_close_to_tell": 18}, "mean_difference": -0.0641, "mean_absolute_difference_as_percent_of_the_mean_size": 1.2, "mean_absolute_difference_in_changes_between_members_as_percent_of_their_mean_size": 7.8}, "r²SCAN-D4 against ωB97M-V": {"on_each_member's_sign": {"agree": 22, "disagree": 0}, "on_each_pair's_order": {"agree": 209, "disagree": 3, "too_close_to_tell": 19}, "mean_difference": -0.0791, "mean_absolute_difference_as_percent_of_the_mean_size": 1.6, "mean_absolute_difference_in_changes_between_members_as_percent_of_their_mean_size": 11.4}, "B2GP-PLYP-D3(BJ) against ωB97M-V": {"on_each_member's_sign": {"agree": 22, "disagree": 0}, "on_each_pair's_order": {"agree": 215, "disagree": 1, "too_close_to_tell": 15}, "mean_difference": -0.0595, "mean_absolute_difference_as_percent_of_the_mean_size": 1.5, "mean_absolute_difference_in_changes_between_members_as_percent_of_their_mean_size": 8.8}, "CCSD(T) against ωB97M-V": {"on_each_member's_sign": {"agree": 21, "disagree": 0}, "on_each_pair's_order": {"agree": 195, "disagree": 0, "too_close_to_tell": 15}, "mean_difference": -0.0538, "mean_absolute_difference_as_percent_of_the_mean_size": 1.2, "mean_absolute_difference_in_changes_between_members_as_percent_of_their_mean_size": 8.7}}}, {"quantity": "the adiabatic electron affinity, in eV", "methods_and_checks": ["Single points in PySCF, in a triple-zeta basis with diffuse functions (quadruple zeta for CCSD(T)), on ωB97X-D3(BJ) structures, with a shared spin–orbit shift and, unless the value is vertical, zero-point energy. A member may never have been made. Each ion has the lowest form that any start reached. Other isomers weren't searched for, and may lie lower. The check that follows covers only the members that are marked as within it. On 36 measured adiabatic electron affinities of transition metals' compounds (mostly oxides and carbonyls, with only two halides), ωB97M-V is off by a mean of 0.20 eV (9.8%), which passes the limit of 12% that was set beforehand, as do its trends."], "members": [{"member": "RuCp (X = Cp)", "note": "The methods disagree on the spin of RuCp⁻: in CCSD(T) the triplet, at the neutral's structure, is 0.06 eV below the relaxed quintet that is given, in electronic energy. The methods disagree on the spin of RuCp⁻: the triplet is lower in B2GP-PLYP-D3(BJ), by up to 0.09 eV. The relaxed RuCp⁻ is taken as the quintet in every method.", "ωB97M-V": 0.48, "r²SCAN-D4": 0.7, "B2GP-PLYP-D3(BJ)": 0.39}, {"member": "Ru(MeCp) (X = MeCp, methylcyclopentadienyl)", "note": "The methods disagree on the spin of Ru(MeCp)⁻: the quintet is lower in ωB97M-V, by up to 0.05 eV. The relaxed Ru(MeCp)⁻ is taken as the triplet in every method.", "ωB97M-V": 0.36, "PBE0-D3(BJ)": 0.5, "r²SCAN-D4": 0.64, "B2GP-PLYP-D3(BJ)": 0.5, "CCSD(T)": 0.63}, {"member": "Ru(EtCp) (X = EtCp, ethylcyclopentadienyl)", "note": "The methods disagree on the spin of Ru(EtCp)⁻: the quintet is lower in ωB97M-V, by up to 0.06 eV. The relaxed Ru(EtCp)⁻ is taken as the triplet in every method.", "ωB97M-V": 0.38, "PBE0-D3(BJ)": 0.52, "r²SCAN-D4": 0.66, "B2GP-PLYP-D3(BJ)": 0.5, "CCSD(T)": 0.65}, {"member": "Ru(iPrCp) (X = iPrCp, isopropylcyclopentadienyl)", "note": "The methods disagree on the spin of Ru(iPrCp)⁻: the quintet is lower in ωB97M-V, by up to 0.07 eV. The relaxed Ru(iPrCp)⁻ is taken as the triplet in every method.", "ωB97M-V": 0.4, "PBE0-D3(BJ)": 0.54, "r²SCAN-D4": 0.68, "B2GP-PLYP-D3(BJ)": 0.53}, {"member": "Ru(dmpd) (X = dmpd, 2,4-dimethylpentadienyl)", "ωB97M-V": 0.48, "PBE0-D3(BJ)": 0.57, "r²SCAN-D4": 0.71, "B2GP-PLYP-D3(BJ)": 0.62, "CCSD(T)": 0.66}, {"member": "Ru(allyl) (X = allyl, allyl)", "note": "The triplet of Ru(allyl)⁻ lies too close to its singlet to be sure of its spin. In ωB97M-V, Ru(allyl)⁻ is a mixture of spins (⟨S²⟩ is 0.88, against 0.00 for a pure singlet), and no energy is corrected for that. Its own record has more doubts.", "ωB97M-V": 0.3, "PBE0-D3(BJ)": 0.39, "r²SCAN-D4": 0.5, "B2GP-PLYP-D3(BJ)": 0.35, "CCSD(T)": 0.48}, {"member": "RuH (X = H)", "note": "In ωB97M-V, RuH⁻ is a mixture of spins (⟨S²⟩ is 2.32, against 2.00 for a pure triplet), and no energy is corrected for that.", "ωB97M-V": 0.66, "PBE0-D3(BJ)": 0.6, "r²SCAN-D4": 0.71, "B2GP-PLYP-D3(BJ)": 0.51, "CCSD(T)": 0.74}, {"member": "RuMe (X = Me)", "note": "In ωB97M-V, RuMe⁻ is a mixture of spins (⟨S²⟩ is 2.24, against 2.00 for a pure triplet), and no energy is corrected for that.", "ωB97M-V": 0.7, "PBE0-D3(BJ)": 0.64, "r²SCAN-D4": 0.78, "B2GP-PLYP-D3(BJ)": 0.59, "CCSD(T)": 0.83}, {"member": "RuEt (X = Et)", "note": "One start of RuEt rearranged or fell apart, and ended 0.5 eV lower in the search's def2-SVP. The values are for the intact form. In ωB97M-V, RuEt⁻ is a mixture of spins (⟨S²⟩ is 2.23, against 2.00 for a pure triplet), and no energy is corrected for that.", "ωB97M-V": 0.68, "PBE0-D3(BJ)": 0.61, "r²SCAN-D4": 0.73, "B2GP-PLYP-D3(BJ)": 0.56, "CCSD(T)": 0.83}, {"member": "RuF (X = F)", "note": "ωB97M-V is 0.44 eV from CCSD(T) for this value, so the main value is unsure. The spin–orbit shift, which is only rough for a transition metal's ions, is 0.16 eV for this value.", "ωB97M-V": 1.13, "PBE0-D3(BJ)": 1.25, "r²SCAN-D4": 1.45, "B2GP-PLYP-D3(BJ)": 1.32, "CCSD(T)": 1.57}, {"member": "RuCl (X = Cl)", "note": "The spin–orbit shift, which is only rough for a transition metal's ions, is 0.15 eV for this value.", "ωB97M-V": 1.24, "PBE0-D3(BJ)": 1.33, "r²SCAN-D4": 1.51, "B2GP-PLYP-D3(BJ)": 1.4, "CCSD(T)": 1.57}, {"member": "RuBr (X = Br)", "note": "The spin–orbit shift, which is only rough for a transition metal's ions, is 0.16 eV for this value.", "ωB97M-V": 1.27, "PBE0-D3(BJ)": 1.36, "r²SCAN-D4": 1.53, "B2GP-PLYP-D3(BJ)": 1.41, "CCSD(T)": 1.58}, {"member": "RuI (X = I)", "ωB97M-V": 1.45, "PBE0-D3(BJ)": 1.56, "r²SCAN-D4": 1.65, "B2GP-PLYP-D3(BJ)": 1.55, "CCSD(T)": 1.68}, {"member": "Ru(NH2) (X = NH2, amido)", "note": "The methods disagree on the spin of Ru(NH2)⁻: the quintet is lower in B2GP-PLYP-D3(BJ), by up to 0.04 eV. The relaxed Ru(NH2)⁻ is taken as the triplet in every method. In ωB97M-V, Ru(NH2)⁻ is a mixture of spins (⟨S²⟩ is 2.43, against 2.00 for a pure triplet), and no energy is corrected for that.", "ωB97M-V": 0.73, "PBE0-D3(BJ)": 0.71, "r²SCAN-D4": 0.83, "B2GP-PLYP-D3(BJ)": 0.69, "CCSD(T)": 0.91}, {"member": "Ru(NMe2) (X = NMe2, dimethylamido)", "note": "In ωB97M-V, Ru(NMe2)⁻ is a mixture of spins (⟨S²⟩ is 2.46, against 2.00 for a pure triplet), and no energy is corrected for that.", "ωB97M-V": 0.68, "PBE0-D3(BJ)": 0.62, "r²SCAN-D4": 0.71, "B2GP-PLYP-D3(BJ)": 0.58, "CCSD(T)": 0.81}, {"member": "Ru(OH) (X = OH, hydroxo)", "note": "ωB97M-V is 0.40 eV from CCSD(T) for this value, so the main value is unsure. The triplet of Ru(OH)⁻ lies too close to its quintet to be sure of its spin.", "ωB97M-V": 0.84, "PBE0-D3(BJ)": 0.9, "r²SCAN-D4": 1.05, "B2GP-PLYP-D3(BJ)": 0.99, "CCSD(T)": 1.24}, {"member": "Ru(OMe) (X = OMe, methoxo)", "note": "ωB97M-V is 0.35 eV from CCSD(T) for this value, so the main value is unsure. The triplet of Ru(OMe)⁻ lies too close to its quintet to be sure of its spin.", "ωB97M-V": 0.83, "PBE0-D3(BJ)": 0.88, "r²SCAN-D4": 0.99, "B2GP-PLYP-D3(BJ)": 0.95, "CCSD(T)": 1.18}, {"member": "Ru(O2CH) (X = O2CH, formato)", "ωB97M-V": 0.95, "PBE0-D3(BJ)": 1.08, "r²SCAN-D4": 1.23, "B2GP-PLYP-D3(BJ)": 1.09, "CCSD(T)": 1.2}, {"member": "Ru(OAc) (X = OAc, acetato)", "ωB97M-V": 0.86, "PBE0-D3(BJ)": 0.98, "r²SCAN-D4": 1.13, "B2GP-PLYP-D3(BJ)": 1.0, "CCSD(T)": 1.11}, {"member": "Ru(acac) (X = acac, acetylacetonato)", "note": "The quartet of Ru(acac) lies too close to its doublet to be sure of its spin.", "ωB97M-V": 0.54, "PBE0-D3(BJ)": 0.69, "r²SCAN-D4": 0.81, "B2GP-PLYP-D3(BJ)": 0.69, "CCSD(T)": 0.81}, {"member": "Ru(Me-amd) (X = Me-amd, N,N'-dimethylacetamidinato)", "note": "The doublet of Ru(Me-amd) lies too close to its quartet to be sure of its spin.", "ωB97M-V": 0.45, "PBE0-D3(BJ)": 0.58, "r²SCAN-D4": 0.72, "B2GP-PLYP-D3(BJ)": 0.54, "CCSD(T)": 0.69}, {"member": "Ru(dmae) (X = dmae, 2-dimethylaminoethoxo)", "note": "The quartet of Ru(dmae) lies too close to its doublet to be sure of its spin. In the reference determinant of CCSD(T), Ru(dmae) is a mixture of spins (⟨S²⟩ is 0.94, against 0.75 for a pure doublet), which makes CCSD(T) and B2GP-PLYP-D3(BJ) less sure.", "ωB97M-V": 0.4, "PBE0-D3(BJ)": 0.56, "r²SCAN-D4": 0.61, "B2GP-PLYP-D3(BJ)": 0.5, "CCSD(T)": 0.58}]}, {"quantity": "the peak of the total cross section for ionisation by electrons, in Å²", "methods_and_checks": ["The binary-encounter-Bethe (BEB) model, on PySCF's Hartree–Fock orbitals with its threshold moved to DFT's ionisation energy, or on G₀W₀'s levels from ωB97X-D3(BJ). Both have core potentials beyond Ne. On 1 measured peak cross section of a transition metal's compound, BEB on Hartree–Fock's levels is off by 0.30 Å² (2.0%), but that is too few to judge."], "members": [{"member": "RuCp (X = Cp)", "BEB on Hartree–Fock's levels": 17.9, "BEB on G₀W₀'s levels": 21.7}, {"member": "Ru(MeCp) (X = MeCp, methylcyclopentadienyl)", "BEB on Hartree–Fock's levels": 20.7, "BEB on G₀W₀'s levels": 24.9}, {"member": "Ru(EtCp) (X = EtCp, ethylcyclopentadienyl)", "BEB on Hartree–Fock's levels": 23.3, "BEB on G₀W₀'s levels": 27.9}, {"member": "Ru(iPrCp) (X = iPrCp, isopropylcyclopentadienyl)", "BEB on Hartree–Fock's levels": 25.7, "BEB on G₀W₀'s levels": 30.8}, {"member": "Ru(dmpd) (X = dmpd, 2,4-dimethylpentadienyl)", "BEB on Hartree–Fock's levels": 23.7, "BEB on G₀W₀'s levels": 28.4}, {"member": "Ru(allyl) (X = allyl, allyl)", "BEB on Hartree–Fock's levels": 15.0, "BEB on G₀W₀'s levels": 17.7}, {"member": "RuH (X = H)", "BEB on Hartree–Fock's levels": 6.95, "BEB on G₀W₀'s levels": 8.12}, {"member": "RuMe (X = Me)", "BEB on Hartree–Fock's levels": 10.1, "BEB on G₀W₀'s levels": 11.7}, {"member": "RuEt (X = Et)", "note": "One start of RuEt rearranged or fell apart, and ended 0.5 eV lower in the search's def2-SVP. The values are for the intact form.", "BEB on Hartree–Fock's levels": 12.8, "BEB on G₀W₀'s levels": 14.9}, {"member": "RuF (X = F)", "BEB on Hartree–Fock's levels": 7.08, "BEB on G₀W₀'s levels": 8.51}, {"member": "RuCl (X = Cl)", "BEB on Hartree–Fock's levels": 9.7, "BEB on G₀W₀'s levels": 11.1}, {"member": "RuBr (X = Br)", "BEB on Hartree–Fock's levels": 10.6, "BEB on G₀W₀'s levels": 11.9}, {"member": "RuI (X = I)", "note": "Hartree–Fock settled in another electronic state than DFT's, so the sum on its levels is rougher than usual.", "BEB on Hartree–Fock's levels": 11.9}, {"member": "Ru(NH2) (X = NH2, amido)", "BEB on Hartree–Fock's levels": 9.9, "BEB on G₀W₀'s levels": 11.6}, {"member": "Ru(NMe2) (X = NMe2, dimethylamido)", "BEB on Hartree–Fock's levels": 15.5, "BEB on G₀W₀'s levels": 17.9}, {"member": "Ru(OH) (X = OH, hydroxo)", "BEB on Hartree–Fock's levels": 8.3, "BEB on G₀W₀'s levels": 10.1}, {"member": "Ru(OMe) (X = OMe, methoxo)", "note": "Hartree–Fock settled in another electronic state than DFT's, so the sum on its levels is rougher than usual.", "BEB on Hartree–Fock's levels": 11.3, "BEB on G₀W₀'s levels": 13.3}, {"member": "Ru(O2CH) (X = O2CH, formato)", "BEB on Hartree–Fock's levels": 10.7, "BEB on G₀W₀'s levels": 12.6}, {"member": "Ru(OAc) (X = OAc, acetato)", "BEB on Hartree–Fock's levels": 13.3, "BEB on G₀W₀'s levels": 15.8}, {"member": "Ru(acac) (X = acac, acetylacetonato)", "note": "The quartet of Ru(acac) lies too close to its doublet to be sure of its spin.", "BEB on Hartree–Fock's levels": 20.9, "BEB on G₀W₀'s levels": 25.3}, {"member": "Ru(Me-amd) (X = Me-amd, N,N'-dimethylacetamidinato)", "note": "The doublet of Ru(Me-amd) lies too close to its quartet to be sure of its spin.", "BEB on Hartree–Fock's levels": 21.5, "BEB on G₀W₀'s levels": 25.3}, {"member": "Ru(dmae) (X = dmae, 2-dimethylaminoethoxo)", "note": "Hartree–Fock settled in another electronic state than DFT's, so the sum on its levels is rougher than usual. The quartet of Ru(dmae) lies too close to its doublet to be sure of its spin. Its own record has more doubts.", "BEB on Hartree–Fock's levels": 21.5, "BEB on G₀W₀'s levels": 26.5}], "agreement": {"BEB on G₀W₀'s levels against BEB on Hartree–Fock's levels": {"on_each_member's_sign": {"agree": 21, "disagree": 0}, "on_each_pair's_order": {"agree": 208, "disagree": 0, "too_close_to_tell": 2}, "mean_difference": 2.84, "mean_absolute_difference_as_percent_of_the_mean_size": 18.8, "mean_absolute_difference_in_changes_between_members_as_percent_of_their_mean_size": 22.6}}}, {"quantity": "the mean static electronic polarisability, in Å³", "methods_and_checks": ["ωB97M-V without its VV10 term, in PySCF, with all electrons in x2c-TZVPPall and diffuse functions. The polarisability is the electronic part alone, from the dipole in small static fields. The check that follows covers only the members that are marked as within it. On 16 measured polarisabilities (of hydrides, halides, three metallocenes and OsO4), ωB97M-V is off by a mean of 0.31 Å³ (3.6%), which passes the limit of 6% that was set beforehand, as do its trends."], "members": [{"member": "RuCp (X = Cp)", "ωB97M-V": 13.5}, {"member": "Ru(MeCp) (X = MeCp, methylcyclopentadienyl)", "ωB97M-V": 15.6}, {"member": "Ru(EtCp) (X = EtCp, ethylcyclopentadienyl)", "ωB97M-V": 17.5}, {"member": "Ru(iPrCp) (X = iPrCp, isopropylcyclopentadienyl)", "ωB97M-V": 19.1}, {"member": "Ru(dmpd) (X = dmpd, 2,4-dimethylpentadienyl)", "ωB97M-V": 18.3}, {"member": "Ru(allyl) (X = allyl, allyl)", "ωB97M-V": 10.6}, {"member": "RuH (X = H)", "ωB97M-V": 7.02}, {"member": "RuMe (X = Me)", "ωB97M-V": 9.22}, {"member": "RuEt (X = Et)", "note": "One start of RuEt rearranged or fell apart, and ended 0.5 eV lower in the search's def2-SVP. The values are for the intact form.", "ωB97M-V": 11.5}, {"member": "RuF (X = F)", "ωB97M-V": 4.97}, {"member": "RuCl (X = Cl)", "ωB97M-V": 7.57}, {"member": "RuBr (X = Br)", "ωB97M-V": 9.33}, {"member": "RuI (X = I)", "ωB97M-V": 15.7}, {"member": "Ru(NH2) (X = NH2, amido)", "ωB97M-V": 8.2}, {"member": "Ru(NMe2) (X = NMe2, dimethylamido)", "ωB97M-V": 12.9}, {"member": "Ru(OH) (X = OH, hydroxo)", "ωB97M-V": 6.91}, {"member": "Ru(OMe) (X = OMe, methoxo)", "ωB97M-V": 9.35}, {"member": "Ru(O2CH) (X = O2CH, formato)", "ωB97M-V": 7.44}, {"member": "Ru(OAc) (X = OAc, acetato)", "ωB97M-V": 9.57}, {"member": "Ru(acac) (X = acac, acetylacetonato)", "note": "The quartet of Ru(acac) lies too close to its doublet to be sure of its spin.", "ωB97M-V": 16.8}, {"member": "Ru(Me-amd) (X = Me-amd, N,N'-dimethylacetamidinato)", "note": "The doublet of Ru(Me-amd) lies too close to its quartet to be sure of its spin.", "ωB97M-V": 16.6}, {"member": "Ru(dmae) (X = dmae, 2-dimethylaminoethoxo)", "note": "The quartet of Ru(dmae) lies too close to its doublet to be sure of its spin. In the reference determinant of CCSD(T), Ru(dmae) is a mixture of spins (⟨S²⟩ is 0.94, against 0.75 for a pure doublet), which makes CCSD(T) and B2GP-PLYP-D3(BJ) less sure.", "ωB97M-V": 16.6}]}]}